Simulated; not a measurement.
{"formula": "Nb3BP", "space_group": "Cmcm", "property": "Bader charges", "method": {"name": "r²SCAN, with Bader's analysis of the density", "program": "our DFT code", "known_error": "In our tests on over 100 crystals, our DFT code's and VASP's mean charges of an element differed by 0.01 e in the median, and by about 0.3 e at most, in perchlorates, where our DFT code's match a calculation with all the electrons."}, "notes": ["Sites are numbered by element in the order of the structure's list, and are given only where an element's atoms differ by 0.05 e or more.", "A Bader charge is not an oxidation state: in a salt it's usually smaller, and in an alloy it also counts how the atoms share the space.", "Our own script averages the atoms' charges, and gives any maximum of the density on a bond between two like atoms of a non-metal or metalloid to those atoms.", "Electrons between the atoms, as in an electride, count as an atom's unless the density has a maximum there."], "values": {"mean_charges_e": {"Nb": 1.06, "B": -1.62, "P": -1.57}, "charges_of_unlike_sites_e": {"Nb1": 1.17, "Nb2": 1.01}, "mean_basin_volumes_Å3": {"Nb": 14.2, "B": 12.0, "P": 18.2}}, "structure": {"cell": {"a": 3.376, "b": 10.408, "c": 8.298}, "sites": [["Nb", "4c", 0, 0.068, 0.25], ["Nb", "8f", 0, 0.3613, 0.0617], ["B", "4a", 0, 0, 0], ["P", "4c", 0, 0.7448, 0.25]], "relaxed_in": "r²SCAN", "starting_structure": "a calculated one from the Open Quantum Materials Database"}, "ground_state": {"method": "r²SCAN", "program": "our DFT code", "energy_above_hull_meV_per_atom": 99, "magnetic_order": "none"}, "run_times": {"this_property": ["Our DFT code, r²SCAN single point with Bader charges (10 atoms, 600 k-points): 33 s on 4 vCPUs (Intel Xeon)."]}}